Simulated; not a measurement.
{"formula": "MoMn3Ga2C2", "space_group": "P3m1", "property": "altermagnetism and spin splitting", "method": {"name": "r²SCAN", "program": "dft", "known_error": "Its classing of a given order agreed with a second analysis for all 137 antiferromagnets in our tests, so it is as sure as the calculated order and structure."}, "notes": ["The remaining notes are on the crystal's structure and ground state.", "r²SCAN can give a metal moments that are too large, or that the real one lacks, and can choose the wrong order."], "caution": "The crystal's structure or ground state is in some doubt; see the notes after the results.", "structure": {"cell": {"a": 2.94, "c": 12.626}, "sites": [["Mo", "1a", 0, 0, 0], ["Mn", "1a", 0, 0, 0.3324], ["Mn", "1b", "1/3", "2/3", 0.4968], ["Mn", "1b", "1/3", "2/3", 0.8196], ["Ga", "1a", 0, 0, 0.6587], ["Ga", "1b", "1/3", "2/3", 0.1704], ["C", "1c", "2/3", "1/3", 0.4151], ["C", "1c", "2/3", "1/3", 0.9006]], "relaxed_in": "r²SCAN", "starting_structure": "a calculated one from the Open Quantum Materials Database"}, "values": {"is_altermagnet": false, "largest_spin_moment_within_a_sphere_μB": 2.39}, "ground_state": {"method": "r²SCAN", "program": "dft", "energy_above_hull_meV_per_atom": 34, "magnetic_order": "antiferromagnetic", "kind_of_order_is_decided_in_this_method": false}, "notes_on_the_results": {"notes": ["In the calculated order, spins are parallel out to 3.98 Å, and opposed in all of the Mn2–Mn3 pairs at 4.07 Å and in none of the Mn1–Mn2 pairs at 4.95 Å. An element's sites are numbered as they come in the structure. The real crystal's pattern can be another.", "It isn't an altermagnet, since a translation takes one spin's atoms to the other's, which makes the two spins' bands the same at every k-point. None of the orders that were searched is one.", "The remaining notes are on the crystal's structure and ground state.", "The magnetic order is undecided, since the lowest states are too close to rank with confidence."]}}